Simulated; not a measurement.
{"formula": "MnPd5Sb", "space_group": "P4/mmm", "property": "orbital make-up of the electronic states", "method": {"name": "r²SCAN, with Löwdin's projections of the states", "program": "our DFT code", "known_error": "In our tests on 61 crystals, our DFT code and VASP agreed within 0.05 eV on a centre and 1 point on a share nine times in ten, but another choice of orbitals often changes a share by 10 to 60% of itself, and typically moves a centre by 0.1 eV, or by 0.3 for an early metal's d and 0.7 for a metal's p."}, "notes": ["Our DFT code projects the states on free atoms' orbitals, made orthogonal by Löwdin's method, and our own script averages over energy, so counts and shares are approximate.", "A shell's centre is the mean energy of the middle 80% of its filled states, over all its element's atoms, and its marks are the means around their 10% and 90% points. Its count includes its share of the bonds, so a formally empty shell has one too.", "Energies are from the Fermi level, and states are counted down to −12 eV, or −17 for Sb 5s and Sb 5p. A shell may have gaps between its marks, so its centre is a mean and needn't be a level. Weight in a distant band can pull a mark far out, and the centre too.", "Densities of states are of both spins, and are converged to about 5%, except beside narrow peaks and in dips. Those at the Fermi level are averaged over about 0.1 eV, so beside a steep edge they take in its tail.", "The rest of the states lies in shells that aren't named, such as most elements' outer s, or in no orbital, as between the atoms. Most metals' empty p shells aren't projected on, so their neighbours' counts and shares take in part of that weight.", "These states are calculated without spin–orbit coupling, which would split Sb 5p.", "The remaining notes are on the crystal's structure and ground state.", "r²SCAN can give a metal moments that are too large, or that the real one lacks, and can choose the wrong order."], "values": {"filled_shells": {"Mn 3d": {"electrons_per_atom": 5.4, "centre_eV": -2.91, "lower_mark_eV": -4.5, "upper_mark_eV": -1.1}, "Pd 4d": {"electrons_per_atom": 9.4, "centre_eV": -2.81, "lower_mark_eV": -4.7, "upper_mark_eV": -1.1}, "Sb 5s": {"electrons_per_atom": 1.5, "centre_eV": -10.2, "lower_mark_eV": -11.2, "upper_mark_eV": -3.4}, "Sb 5p": {"electrons_per_atom": 3.2, "centre_eV": -4.17, "lower_mark_eV": -5.9, "upper_mark_eV": -0.8}}, "states_at_the_fermi_level_per_eV_per_atom": 0.26, "mean_states_per_eV_per_atom_in_ranges_from_the_fermi_level": {"−1.5 to 0 eV": 1.05, "−0.3 to 0 eV": 0.35, "0 to 0.3 eV": 0.25, "0 to 1.5 eV": 0.28}, "shares_at_the_fermi_level_percent": {"Pd 4d": 41, "Sb 5p": 18, "Mn 3d": 8, "Sb 5s": 3, "the rest": 30}, "states_at_the_fermi_level_per_eV_per_atom_of_its_element": {"Mn 3d": 0.15, "Pd 4d": 0.15, "Sb 5s": 0.051, "Sb 5p": 0.34}}, "structure": {"cell": {"a": 3.999, "c": 7.294}, "sites": [["Mn", "1a", 0, 0, 0], ["Pd", "1c", 0.5, 0.5, 0], ["Pd", "4i", 0, 0.5, 0.2625], ["Sb", "1d", 0.5, 0.5, 0.5]], "relaxed_in": "r²SCAN", "starting_structure": "a calculated one from the Open Quantum Materials Database"}, "ground_state": {"method": "r²SCAN", "program": "our DFT code", "energy_above_hull_meV_per_atom": 8, "magnetic_order": "ferromagnetic"}, "notes_on_the_results": {"notes": ["Within 1.5 eV of the Fermi level the density of states, per eV and atom and averaged over about 0.1 eV, is highest (1.85) at −1.30 eV. Within 1.5 eV of the Fermi level it is lowest (0.22) at +0.35 eV."]}, "run_times": {"this_property": ["Our DFT code, r²SCAN single point with density of states (7 atoms, 405 k-points, 2,601-point k-mesh for the density of states, spin-polarised): 26 s on 16 vCPUs (AMD EPYC)."]}}